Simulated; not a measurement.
{"material": "amorphous B₀.₈Ge₀.₂O₁.₃₇N₀.₁₅ on InGaAs₂", "family": "amorphous insulators on silicon, germanium and other cubic channels", "design": {"channel": "InGaAs2", "host": "B", "guest": "Ge", "share": 0.2, "nitrogen": 0.1}, "what": "one periodic stack of amorphous B₀.₈Ge₀.₂O₁.₃₇N₀.₁₅ and InGaAs₂(001), with two interfaces", "formula": "Ga24In24As40B56Ge14N12O106", "method": "A stack is periodic, with two abrupt interfaces on InGaAs₂(001), and has no native oxide, interlayer, hydrogen or fixed charge. Both of the channel's faces end in Ga and In. The insulator has just enough extra anions to take the electrons of the faces' cut bonds. The channel is an unstrained, ordered cell of eight atoms, and not a random alloy. The insulator was melted and quenched between the faces by the learned potential PET-MAD, with every mass set to 25 u, under restraints that keep the channel whole, its back bonds free of anions, the anions apart and the film unpolarised. Then r²SCAN relaxed it for up to about eight steps at one k-point, with the channel's inner planes held, and lined up the two sides by the potentials at their atoms. The insulator's edges are medians over 6 cells of the glass alone, which PET-MAD quenched and r²SCAN relaxed. They are from PBE0 with 1/ε∞ of exact exchange, in one snapshot of PET-MAD's zero-point and 300 K vibrations. The channel's edges are HSE06's at r²SCAN's lattice, with the valence edge raised as spin–orbit coupling raises r²SCAN's. The code is our DFT code, but for the channel's lattice and spin–orbit shift and the glass's ε∞, which are VASP's.", "check_against_measurements": {"summary": "This method failed its check, against internal photoemission from one group on 12 channels and photoemission from seven groups on silicon. Between channels, a change in the insulator's conduction edge over the channel's valence edge was 0.68 eV off (root mean square), where 0.5 was allowed and predicting no change gives 0.70. A change of insulator was 0.69 eV off for electrons, against 0.64, and 0.87 for holes, against 0.92. Without silica, both were about twice as far off as predicting no change. Against internal photoemission, the conduction edges of insulators other than silica lay 0.5 eV too low on silicon, on average, and 0.5 eV too high on germanium. Barriers for holes were 0.7 eV too high on average, and Al₂O₃'s and HfO₂'s on silicon 0.9 to 2.3 eV too high. Nine of the alloy channels weren't compared, SiGe among them. The channel's gap, which the barrier for electrons subtracts, is unchecked, as are the density, the permittivity and the bonds.", "properties": {}}, "caveats": ["The potential feels no long-range field, and it sets where the ions near the interface end up, and so the interface's dipole. Melting eight pairs again in r²SCAN moved their mean barriers by up to 0.7 eV, and the standard errors leave that out.", "A stack has a gap if r²SCAN gives it over 0.3 eV at its one k-point. The others are averaged in, and the mean is unsound if they are the majority.", "By our own rule, a cell is partly crystallised if its cations' strongest Bragg peak is over half a perfect crystal's. Glassy ones have 0.15 to 0.4 of it, and some lie between.", "The hybrid's gaps of these glasses can miss those of real films by about 2 eV either way. Silica's is 9.9 eV against a measured 8.9 (Afanas'ev and Stesmans, 2000)."], "this_stack": {"electron_barrier_ev": null, "hole_barrier_ev": null, "r2scan_gap_at_one_k_point_ev": 0.12}, "mean_of_all_stacks": {"electron_barrier_ev": null, "hole_barrier_ev": null, "percent_with_a_gap": 10.0}, "partly_crystallised": false, "strongest_bragg_peak_of_the_cations": 0.174, "mean_atom_of_the_channel_faces": {"bonds_to_insulator_anions": 2.062, "bonds_to_insulator_cations": 0.062, "bonds_along_the_face": 0.0, "share_with_under_four_bonds": 0.125}, "largest_force_left_ev_angstrom": 0.499, "quench_ps": 14.1, "structure_from_learned_potential": {"lattice_angstrom": [[11.782, 0.0, 0.0], [0.0, 11.782, 0.0], [0.0, 0.0, 34.843]], "sites_fractional": [["Ga", 0.9878, 0.9855, 0.43], ["In", 0.229, 0.2211, 0.4265], ["Ga", 0.009, 0.5125, 0.4175], ["In", 0.2175, 0.7268, 0.4122], ["Ga", 0.5263, 0.0009, 0.4101], ["In", 0.8001, 0.3106, 0.4249], ["Ga", 0.5163, 0.5485, 0.4238], ["In", 0.7548, 0.7213, 0.4158], ["As", 0.1253, 0.3689, 0.3809], ["As", 0.3856, 0.125, 0.3811], ["As", 0.1019, 0.8823, 0.3768], ["As", 0.3831, 0.6285, 0.3769], ["As", 0.6105, 0.3786, 0.3873], ["As", 0.8963, 0.1407, 0.3838], ["As", 0.6233, 0.8569, 0.374], ["As", 0.892, 0.6183, 0.3714], ["Ga", 0.0049, 0.2524, 0.3385], ["In", 0.25, 0.0003, 0.338], ["Ga", 0.0002, 0.7535, 0.3347], ["In", 0.2505, 0.4949, 0.3374], ["Ga", 0.5044, 0.2546, 0.3401], ["In", 0.7598, 0.0106, 0.3414], ["Ga", 0.4971, 0.7467, 0.3347], ["In", 0.7391, 0.4912, 0.3384], ["As", 0.1151, 0.125, 0.2959], ["As", 0.385, 0.375, 0.2959], ["As", 0.1151, 0.625, 0.2959], ["As", 0.385, 0.875, 0.2959], ["As", 0.6151, 0.125, 0.2959], ["As", 0.885, 0.375, 0.2959], ["As", 0.6151, 0.625, 0.2959], ["As", 0.885, 0.875, 0.2959], ["Ga", 0.0, 0.0, 0.2536], ["In", 0.25, 0.25, 0.2536], ["Ga", 0.0, 0.5, 0.2536], ["In", 0.25, 0.75, 0.2536], ["Ga", 0.5, 0.0, 0.2536], ["In", 0.75, 0.25, 0.2536], ["Ga", 0.5, 0.5, 0.2536], ["In", 0.75, 0.75, 0.2536], ["As", 0.1151, 0.375, 0.2113], ["As", 0.385, 0.125, 0.2113], ["As", 0.1151, 0.875, 0.2113], ["As", 0.385, 0.625, 0.2113], ["As", 0.6151, 0.375, 0.2113], ["As", 0.885, 0.125, 0.2113], ["As", 0.6151, 0.875, 0.2113], ["As", 0.885, 0.625, 0.2113], ["Ga", 0.0, 0.25, 0.1691], ["In", 0.25, 0.0, 0.1691], ["Ga", 0.0, 0.75, 0.1691], ["In", 0.25, 0.5, 0.1691], ["Ga", 0.5, 0.25, 0.1691], ["In", 0.75, 0.0, 0.1691], ["Ga", 0.5, 0.75, 0.1691], ["In", 0.75, 0.5, 0.1691], ["As", 0.1151, 0.125, 0.1268], ["As", 0.385, 0.375, 0.1268], ["As", 0.1151, 0.625, 0.1268], ["As", 0.385, 0.875, 0.1268], ["As", 0.6151, 0.125, 0.1268], ["As", 0.885, 0.375, 0.1268], ["As", 0.6151, 0.625, 0.1268], ["As", 0.885, 0.875, 0.1268], ["Ga", 0.002, 0.9977, 0.0826], ["In", 0.2504, 0.2499, 0.0819], ["Ga", 0.0048, 0.4941, 0.0852], ["In", 0.2521, 0.7511, 0.0816], ["Ga", 0.4937, 0.006, 0.0874], ["In", 0.7501, 0.2508, 0.0833], ["Ga", 0.4996, 0.5012, 0.0837], ["In", 0.7489, 0.7525, 0.0835], ["As", 0.1181, 0.378, 0.0386], ["As", 0.3856, 0.1181, 0.0403], ["As", 0.1115, 0.8723, 0.0377], ["As", 0.4008, 0.6327, 0.0381], ["As", 0.6235, 0.3875, 0.0422], ["As", 0.8876, 0.1266, 0.0408], ["As", 0.6223, 0.9037, 0.0483], ["As", 0.8867, 0.6154, 0.0464], ["Ga", 0.9858, 0.2619, 0.9971], ["In", 0.2714, 0.9706, 0.9958], ["Ga", 0.9928, 0.7252, 0.9988], ["In", 0.2221, 0.5456, 0.0016], ["Ga", 0.5085, 0.2553, 0.0055], ["In", 0.7327, 0.0344, 0.9964], ["Ga", 0.5389, 0.7738, 0.0031], ["In", 0.7874, 0.4842, 0.9974], ["O", 0.4799, 0.1384, 0.8705], ["O", 0.8728, 0.7839, 0.9732], ["O", 0.4877, 0.6378, 0.6827], ["O", 0.0651, 0.5449, 0.6259], ["N", 0.6855, 0.0307, 0.4895], ["O", 0.5449, 0.5481, 0.9073], ["B", 0.4678, 0.3565, 0.5554], ["O", 0.0398, 0.6212, 0.7234], ["O", 0.3397, 0.4455, 0.9258], ["O", 0.8771, 0.5946, 0.6409], ["B", 0.986, 0.3703, 0.478], ["O", 0.7693, 0.2942, 0.5689], ["B", 0.8524, 0.2545, 0.5921], ["N", 0.8082, 0.2462, 0.8606], ["O", 0.3157, 0.3118, 0.4662], ["B", 0.6175, 0.9408, 0.8339], ["O", 0.6731, 0.0539, 0.4206], ["O", 0.4292, 0.4091, 0.8487], ["O", 0.1094, 0.9325, 0.717], ["O", 0.0182, 0.416, 0.5125], ["O", 0.3743, 0.0971, 0.8135], ["O", 0.923, 0.5437, 0.5766], ["O", 0.7867, 0.8299, 0.5253], ["B", 0.3276, 0.1431, 0.6045], ["B", 0.4711, 0.0882, 0.8353], ["O", 0.0331, 0.0867, 0.7509], ["O", 0.1559, 0.5167, 0.5649], ["O", 0.1647, 0.7245, 0.761], ["O", 0.3382, 0.6215, 0.8711], ["Ge", 0.0273, 0.5378, 0.5404], ["B", 0.0745, 0.5183, 0.7361], ["O", 0.4961, 0.0296, 0.5273], ["Ge", 0.2373, 0.0309, 0.8991], ["B", 0.5626, 0.6326, 0.6053], ["B", 0.4027, 0.1952, 0.8934], ["Ge", 0.7308, 0.5828, 0.6501], ["O", 0.9486, 0.1739, 0.9039], ["O", 0.6436, 0.3098, 0.8255], ["N", 0.7304, 0.4476, 0.868], ["B", 0.758, 0.8042, 0.9717], ["O", 0.1089, 0.2473, 0.7772], ["O", 0.3656, 0.9295, 0.6975], ["O", 0.5986, 0.869, 0.5891], ["B", 0.3523, 0.8835, 0.7306], ["B", 0.3963, 0.8729, 0.9399], ["O", 0.5568, 0.5814, 0.5199], ["B", 0.6826, 0.3646, 0.5578], ["B", 0.6478, 0.0471, 0.6677], ["B", 0.0344, 0.1322, 0.9268], ["O", 0.3839, 0.3955, 0.5794], ["B", 0.0763, 0.1676, 0.4874], ["O", 0.2688, 0.048, 0.6151], ["B", 0.4773, 0.9196, 0.6769], ["B", 0.3146, 0.364, 0.6081], ["O", 0.7297, 0.0135, 0.5742], ["O", 0.1522, 0.7563, 0.6916], ["B", 0.2716, 0.0487, 0.8204], ["O", 0.4551, 0.8191, 0.912], ["N", 0.3073, 0.9552, 0.9364], ["O", 0.9921, 0.4418, 0.7459], ["B", 0.6814, 0.4555, 0.7181], ["O", 0.586, 0.8956, 0.8684], ["O", 0.7047, 0.8957, 0.8136], ["B", 0.8598, 0.0439, 0.7885], ["Ge", 0.1787, 0.9475, 0.4785], ["O", 0.11, 0.6505, 0.9766], ["O", 0.5448, 0.8318, 0.696], ["B", 0.7965, 0.7329, 0.5045], ["O", 0.2891, 0.8622, 0.4493], ["B", 0.5513, 0.5606, 0.7613], ["B", 0.0275, 0.0094, 0.7214], ["O", 0.7088, 0.4518, 0.5337], ["O", 0.8366, 0.9569, 0.4463], ["O", 0.3982, 0.3375, 0.9797], ["O", 0.8976, 0.1026, 0.8196], ["N", 0.316, 0.2501, 0.6246], ["Ge", 0.7754, 0.9765, 0.5288], ["O", 0.2505, 0.9802, 0.8516], ["O", 0.8617, 0.2848, 0.63], ["Ge", 0.3918, 0.8697, 0.4878], ["O", 0.7641, 0.5525, 0.9443], ["B", 0.7364, 0.0094, 0.4495], ["Ge", 0.4157, 0.5076, 0.8873], ["B", 0.4838, 0.6401, 0.4962], ["N", 0.3389, 0.8382, 0.7641], ["O", 0.5747, 0.3388, 0.569], ["O", 0.858, 0.7296, 0.4694], ["O", 0.4299, 0.5927, 0.4662], ["O", 0.454, 0.8836, 0.6374], ["B", 0.4266, 0.5753, 0.7081], ["B", 0.141, 0.8693, 0.6856], ["B", 0.2632, 0.7584, 0.7795], ["O", 0.0665, 0.1531, 0.5262], ["O", 0.6407, 0.5501, 0.7357], ["O", 0.9325, 0.0148, 0.6987], ["B", 0.6698, 0.5562, 0.5235], ["O", 0.8843, 0.2956, 0.7982], ["O", 0.2159, 0.3391, 0.6978], ["O", 0.5588, 0.182, 0.7311], ["B", 0.4932, 0.8303, 0.8753], ["O", 0.0618, 0.1719, 0.962], ["O", 0.567, 0.5413, 0.7998], ["B", 0.3678, 0.2732, 0.4976], ["B", 0.802, 0.6577, 0.8154], ["O", 0.2897, 0.1716, 0.8951], ["O", 0.625, 0.179, 0.9755], ["N", 0.0483, 0.8763, 0.4702], ["O", 0.5621, 0.033, 0.8195], ["O", 0.1898, 0.4975, 0.736], ["B", 0.353, 0.703, 0.8431], ["O", 0.8171, 0.5416, 0.8091], ["O", 0.4462, 0.2761, 0.9167], ["O", 0.8833, 0.9299, 0.7858], ["B", 0.4895, 0.1289, 0.7051], ["B", 0.5699, 0.7251, 0.6858], ["B", 0.6686, 0.9549, 0.601], ["B", 0.8672, 0.2139, 0.826], ["Ge", 0.0152, 0.726, 0.4731], ["O", 0.7433, 0.4656, 0.6841], ["O", 0.0335, 0.262, 0.4694], ["Ge", 0.2735, 0.2238, 0.6738], ["O", 0.7257, 0.1273, 0.6811], ["O", 0.7514, 0.6355, 0.5165], ["O", 0.7926, 0.0957, 0.7611], ["O", 0.3491, 0.1616, 0.5101], ["B", 0.6694, 0.163, 0.4811], ["O", 0.661, 0.3485, 0.7311], ["O", 0.9051, 0.0455, 0.5251], ["O", 0.402, 0.1336, 0.5749], ["O", 0.0945, 0.0458, 0.9096], ["O", 0.7591, 0.6568, 0.853], ["B", 0.679, 0.2411, 0.9464], ["Ge", 0.833, 0.1168, 0.7137], ["N", 0.9179, 0.4244, 0.4496], ["O", 0.486, 0.711, 0.6019], ["B", 0.5686, 0.2883, 0.745], ["O", 0.7505, 0.2365, 0.4765], ["O", 0.4421, 0.3404, 0.5178], ["B", 0.4123, 0.1066, 0.5375], ["N", 0.1306, 0.0877, 0.4597], ["O", 0.8741, 0.346, 0.9785], ["Ge", 0.9158, 0.3668, 0.669], ["B", 0.2564, 0.4421, 0.7102], ["B", 0.1217, 0.7053, 0.7259], ["Ge", 0.979, 0.3025, 0.76], ["O", 0.2775, 0.7034, 0.8141], ["O", 0.3536, 0.4913, 0.6957], ["O", 0.6482, 0.6086, 0.4385], ["O", 0.0245, 0.673, 0.5203], ["O", 0.4178, 0.8451, 0.9782], ["B", 0.5111, 0.8276, 0.6109], ["O", 0.6765, 0.7264, 0.9846], ["O", 0.6801, 0.7031, 0.6743], ["O", 0.9055, 0.2534, 0.7158], ["B", 0.3925, 0.3506, 0.9416], ["N", 0.0889, 0.6348, 0.4405], ["O", 0.7605, 0.1833, 0.9266], ["O", 0.2817, 0.9311, 0.5162], ["B", 0.8399, 0.2031, 0.8983], ["O", 0.1714, 0.1137, 0.6713], ["O", 0.6853, 0.9799, 0.6383], ["N", 0.5348, 0.0379, 0.6816], ["O", 0.7211, 0.9081, 0.9581], ["O", 0.463, 0.7548, 0.5067], ["B", 0.9637, 0.1293, 0.5438], ["O", 0.2347, 0.4395, 0.6219], ["O", 0.1877, 0.0638, 0.7936], ["O", 0.6448, 0.3492, 0.9398], ["B", 0.1995, 0.0273, 0.6462], ["B", 0.7256, 0.3336, 0.852], ["O", 0.4907, 0.3337, 0.7703], ["O", 0.4404, 0.7799, 0.8449], ["B", 0.8021, 0.8564, 0.7981], ["Ge", 0.5315, 0.4015, 0.8131], ["O", 0.4466, 0.5849, 0.7473], ["O", 0.1613, 0.9187, 0.6508], ["N", 0.6435, 0.5576, 0.6091], ["B", 0.9548, 0.564, 0.6138], ["O", 0.4914, 0.964, 0.464], ["O", 0.8222, 0.7437, 0.7915], ["B", 0.116, 0.1307, 0.7749], ["Ge", 0.6755, 0.4792, 0.9156], ["O", 0.5539, 0.1615, 0.4772], ["B", 0.5484, 0.0448, 0.491], ["B", 0.1534, 0.5021, 0.6039], ["O", 0.9341, 0.1832, 0.5767], ["B", 0.7681, 0.5397, 0.846], ["O", 0.382, 0.173, 0.7025]]}, "structure_after_r2scan": {"lattice_angstrom": [[11.782, 0.0, 0.0], [0.0, 11.782, 0.0], [0.0, 0.0, 34.843]], "sites_fractional": [["Ga", 0.9787, 0.9859, 0.434], ["In", 0.2184, 0.2143, 0.4264], ["Ga", 0.0009, 0.5165, 0.4203], ["In", 0.2183, 0.7279, 0.4205], ["Ga", 0.5215, 0.0012, 0.4098], ["In", 0.7882, 0.3116, 0.4259], ["Ga", 0.4968, 0.5652, 0.4264], ["In", 0.7457, 0.7148, 0.4202], ["As", 0.1169, 0.369, 0.3828], ["As", 0.3811, 0.1263, 0.3814], ["As", 0.1001, 0.8808, 0.3801], ["As", 0.3721, 0.6338, 0.3763], ["As", 0.6031, 0.3822, 0.3873], ["As", 0.8906, 0.1386, 0.3844], ["As", 0.6221, 0.8548, 0.3761], ["As", 0.8863, 0.6219, 0.3736], ["Ga", 0.0013, 0.2516, 0.3392], ["In", 0.2468, 0.997, 0.3393], ["Ga", 0.0004, 0.7542, 0.3365], ["In", 0.2448, 0.4905, 0.3382], ["Ga", 0.5037, 0.2547, 0.3405], ["In", 0.7575, 0.0075, 0.3416], ["Ga", 0.4972, 0.747, 0.3354], ["In", 0.7384, 0.4903, 0.3392], ["As", 0.1151, 0.125, 0.2959], ["As", 0.385, 0.375, 0.2959], ["As", 0.1151, 0.625, 0.2959], ["As", 0.385, 0.875, 0.2959], ["As", 0.6151, 0.125, 0.2959], ["As", 0.885, 0.375, 0.2959], ["As", 0.6151, 0.625, 0.2959], ["As", 0.885, 0.875, 0.2959], ["Ga", 0.0, 0.0, 0.2536], ["In", 0.25, 0.25, 0.2536], ["Ga", 0.0, 0.5, 0.2536], ["In", 0.25, 0.75, 0.2536], ["Ga", 0.5, 0.0, 0.2536], ["In", 0.75, 0.25, 0.2536], ["Ga", 0.5, 0.5, 0.2536], ["In", 0.75, 0.75, 0.2536], ["As", 0.1151, 0.375, 0.2113], ["As", 0.385, 0.125, 0.2113], ["As", 0.1151, 0.875, 0.2113], ["As", 0.385, 0.625, 0.2113], ["As", 0.6151, 0.375, 0.2113], ["As", 0.885, 0.125, 0.2113], ["As", 0.6151, 0.875, 0.2113], ["As", 0.885, 0.625, 0.2113], ["Ga", 0.0, 0.25, 0.1691], ["In", 0.25, 0.0, 0.1691], ["Ga", 0.0, 0.75, 0.1691], ["In", 0.25, 0.5, 0.1691], ["Ga", 0.5, 0.25, 0.1691], ["In", 0.75, 0.0, 0.1691], ["Ga", 0.5, 0.75, 0.1691], ["In", 0.75, 0.5, 0.1691], ["As", 0.1151, 0.125, 0.1268], ["As", 0.385, 0.375, 0.1268], ["As", 0.1151, 0.625, 0.1268], ["As", 0.385, 0.875, 0.1268], ["As", 0.6151, 0.125, 0.1268], ["As", 0.885, 0.375, 0.1268], ["As", 0.6151, 0.625, 0.1268], ["As", 0.885, 0.875, 0.1268], ["Ga", 0.0016, 0.9967, 0.083], ["In", 0.2468, 0.2523, 0.0833], ["Ga", 0.0048, 0.4948, 0.0855], ["In", 0.2522, 0.7498, 0.0813], ["Ga", 0.4955, 0.0037, 0.0879], ["In", 0.7519, 0.248, 0.0839], ["Ga", 0.4993, 0.5018, 0.0846], ["In", 0.7482, 0.7535, 0.0836], ["As", 0.1177, 0.3797, 0.0396], ["As", 0.3777, 0.1139, 0.0441], ["As", 0.1084, 0.8695, 0.0381], ["As", 0.4011, 0.6295, 0.0386], ["As", 0.6221, 0.3854, 0.0446], ["As", 0.8861, 0.1226, 0.0413], ["As", 0.6253, 0.9052, 0.0479], ["As", 0.8853, 0.6149, 0.0471], ["Ga", 0.9869, 0.2605, 0.9997], ["In", 0.268, 0.9722, 0.9983], ["Ga", 0.9954, 0.7181, 0.9987], ["In", 0.2315, 0.5342, 0.9993], ["Ga", 0.4955, 0.2544, 0.0127], ["In", 0.735, 0.0349, 0.9937], ["Ga", 0.5381, 0.7705, 0.0049], ["In", 0.7848, 0.4791, 1.0], ["O", 0.4755, 0.132, 0.8805], ["O", 0.8745, 0.7757, 0.9733], ["O", 0.4838, 0.6272, 0.6924], ["O", 0.0379, 0.489, 0.6285], ["N", 0.6739, 0.0323, 0.4918], ["O", 0.5196, 0.5326, 0.9124], ["B", 0.4561, 0.3596, 0.554], ["O", 0.0395, 0.5764, 0.7204], ["O", 0.3175, 0.4276, 0.9323], ["O", 0.8559, 0.5348, 0.6469], ["B", 0.9692, 0.3719, 0.48], ["O", 0.7651, 0.321, 0.5611], ["B", 0.8364, 0.2779, 0.588], ["N", 0.8004, 0.2272, 0.8726], ["O", 0.2904, 0.3136, 0.4671], ["B", 0.6011, 0.9078, 0.8457], ["O", 0.6644, 0.0605, 0.4231], ["O", 0.4238, 0.3683, 0.8599], ["O", 0.1115, 0.9151, 0.7219], ["O", 0.9994, 0.417, 0.5149], ["O", 0.3887, 0.0457, 0.8254], ["O", 0.9063, 0.5486, 0.5798], ["O", 0.81, 0.8457, 0.5283], ["B", 0.3264, 0.129, 0.6068], ["B", 0.48, 0.0653, 0.8483], ["O", 0.0319, 0.0455, 0.7652], ["O", 0.1384, 0.5071, 0.569], ["O", 0.1356, 0.6977, 0.7613], ["O", 0.3036, 0.5738, 0.8698], ["Ge", 0.0126, 0.5369, 0.5437], ["B", 0.0737, 0.4849, 0.7417], ["O", 0.4679, 0.0119, 0.5243], ["Ge", 0.2231, 0.0131, 0.9022], ["B", 0.5514, 0.6193, 0.6108], ["B", 0.3851, 0.1784, 0.9003], ["Ge", 0.707, 0.548, 0.6578], ["O", 0.9314, 0.1505, 0.9187], ["O", 0.6382, 0.2769, 0.8336], ["N", 0.7098, 0.4248, 0.8742], ["B", 0.76, 0.7991, 0.9726], ["O", 0.1058, 0.218, 0.786], ["O", 0.38, 0.9173, 0.708], ["O", 0.5975, 0.8682, 0.5962], ["B", 0.3498, 0.8553, 0.7369], ["B", 0.3772, 0.8532, 0.9431], ["O", 0.5241, 0.5839, 0.5181], ["B", 0.6749, 0.3899, 0.5523], ["B", 0.6583, 0.0344, 0.6749], ["B", 0.0304, 0.117, 0.9355], ["O", 0.3808, 0.3864, 0.5826], ["B", 0.062, 0.1714, 0.4888], ["O", 0.2809, 0.0298, 0.6204], ["B", 0.4889, 0.903, 0.686], ["B", 0.3093, 0.3479, 0.6097], ["O", 0.7162, 0.019, 0.577], ["O", 0.1229, 0.7373, 0.6923], ["B", 0.2769, 0.0178, 0.8266], ["O", 0.4044, 0.7773, 0.915], ["N", 0.3007, 0.9467, 0.9398], ["O", 0.9924, 0.4182, 0.7575], ["B", 0.658, 0.4149, 0.7252], ["O", 0.5389, 0.8639, 0.8756], ["O", 0.6774, 0.8416, 0.8272], ["B", 0.8457, 0.0199, 0.8041], ["Ge", 0.1645, 0.9506, 0.4826], ["O", 0.1162, 0.6452, 0.9787], ["O", 0.5589, 0.8154, 0.7045], ["B", 0.7837, 0.7491, 0.5087], ["O", 0.2796, 0.8726, 0.4558], ["B", 0.5361, 0.5269, 0.7702], ["B", 0.0243, 0.98, 0.7329], ["O", 0.6984, 0.4889, 0.5329], ["O", 0.826, 0.9585, 0.4486], ["O", 0.3841, 0.3432, 0.9891], ["O", 0.8929, 0.083, 0.8327], ["N", 0.3168, 0.2352, 0.6269], ["Ge", 0.7667, 0.9862, 0.5317], ["O", 0.2303, 0.9545, 0.856], ["O", 0.8303, 0.3086, 0.6257], ["Ge", 0.3837, 0.8922, 0.4953], ["O", 0.7375, 0.5418, 0.9484], ["B", 0.7268, 0.013, 0.4515], ["Ge", 0.3945, 0.4812, 0.8921], ["B", 0.4567, 0.6601, 0.498], ["N", 0.319, 0.7948, 0.7655], ["O", 0.569, 0.3537, 0.5614], ["O", 0.846, 0.7196, 0.4754], ["O", 0.4039, 0.6279, 0.4652], ["O", 0.4597, 0.8617, 0.6474], ["B", 0.4204, 0.5612, 0.7161], ["B", 0.1354, 0.852, 0.6901], ["B", 0.235, 0.7253, 0.7808], ["O", 0.0583, 0.1602, 0.528], ["O", 0.6246, 0.5078, 0.7449], ["O", 0.9242, 0.9848, 0.713], ["B", 0.6393, 0.5835, 0.5226], ["O", 0.891, 0.2789, 0.8133], ["O", 0.2242, 0.3192, 0.7021], ["O", 0.5477, 0.1345, 0.747], ["B", 0.4519, 0.7897, 0.8793], ["O", 0.0717, 0.165, 0.9681], ["O", 0.5472, 0.5076, 0.8089], ["B", 0.3455, 0.2732, 0.4976], ["B", 0.7886, 0.6288, 0.8207], ["O", 0.2742, 0.1526, 0.8937], ["O", 0.6037, 0.1703, 0.983], ["N", 0.0353, 0.8772, 0.4745], ["O", 0.5822, 0.0188, 0.8369], ["O", 0.1892, 0.4661, 0.7445], ["B", 0.3195, 0.6626, 0.8443], ["O", 0.7989, 0.5122, 0.8141], ["O", 0.4115, 0.2458, 0.9309], ["O", 0.859, 0.905, 0.8051], ["B", 0.4997, 0.1071, 0.7123], ["B", 0.5726, 0.7064, 0.6951], ["B", 0.6681, 0.9563, 0.606], ["B", 0.8654, 0.1946, 0.8388], ["Ge", 0.0042, 0.7269, 0.4777], ["O", 0.716, 0.4286, 0.6903], ["O", 0.0122, 0.2627, 0.4712], ["Ge", 0.2893, 0.2099, 0.6774], ["O", 0.7331, 0.1099, 0.6925], ["O", 0.6954, 0.6853, 0.5197], ["O", 0.782, 0.0689, 0.7754], ["O", 0.3321, 0.1589, 0.5083], ["B", 0.6542, 0.167, 0.4833], ["O", 0.6361, 0.307, 0.7364], ["O", 0.8875, 0.0686, 0.5259], ["O", 0.3842, 0.1247, 0.573], ["O", 0.084, 0.0294, 0.9168], ["O", 0.7499, 0.6291, 0.8589], ["B", 0.6547, 0.2281, 0.9531], ["Ge", 0.8301, 0.0916, 0.7288], ["N", 0.9046, 0.4271, 0.4508], ["O", 0.4862, 0.7055, 0.6056], ["B", 0.5532, 0.2467, 0.756], ["O", 0.7324, 0.2427, 0.478], ["O", 0.4163, 0.3413, 0.5182], ["B", 0.3879, 0.0993, 0.5359], ["N", 0.1144, 0.0888, 0.4619], ["O", 0.874, 0.3432, 0.9806], ["Ge", 0.8898, 0.3587, 0.6699], ["B", 0.2565, 0.4227, 0.7163], ["B", 0.1013, 0.6749, 0.725], ["Ge", 0.9756, 0.2791, 0.7722], ["O", 0.2408, 0.6732, 0.8164], ["O", 0.3471, 0.482, 0.7011], ["O", 0.6339, 0.6049, 0.4425], ["O", 0.0177, 0.6728, 0.525], ["O", 0.4142, 0.839, 0.9807], ["B", 0.5142, 0.8191, 0.6179], ["O", 0.6785, 0.725, 0.9877], ["O", 0.6805, 0.6719, 0.6837], ["O", 0.9024, 0.2229, 0.732], ["B", 0.3695, 0.336, 0.9509], ["N", 0.0814, 0.6367, 0.4452], ["O", 0.743, 0.1661, 0.938], ["O", 0.2611, 0.942, 0.5219], ["B", 0.8266, 0.1837, 0.9099], ["O", 0.1985, 0.0914, 0.6796], ["O", 0.6985, 0.9822, 0.6422], ["N", 0.5459, 0.019, 0.688], ["O", 0.7243, 0.9023, 0.958], ["O", 0.4447, 0.7689, 0.5132], ["B", 0.952, 0.1469, 0.5447], ["O", 0.2219, 0.4156, 0.623], ["O", 0.2116, 0.0489, 0.7962], ["O", 0.6187, 0.3324, 0.9432], ["B", 0.2176, 0.0077, 0.6529], ["B", 0.715, 0.3077, 0.861], ["O", 0.478, 0.2962, 0.7812], ["O", 0.4108, 0.734, 0.8481], ["B", 0.7789, 0.8247, 0.8099], ["Ge", 0.5229, 0.3664, 0.8228], ["O", 0.4361, 0.5624, 0.7554], ["O", 0.1739, 0.9008, 0.6569], ["N", 0.6215, 0.5353, 0.6168], ["B", 0.9332, 0.5289, 0.6169], ["O", 0.4869, 0.9625, 0.4625], ["O", 0.8063, 0.7167, 0.7975], ["B", 0.1195, 0.1027, 0.7831], ["Ge", 0.6516, 0.464, 0.9202], ["O", 0.5388, 0.1613, 0.4813], ["B", 0.538, 0.0417, 0.4904], ["B", 0.1348, 0.4718, 0.6062], ["O", 0.9227, 0.2058, 0.5766], ["B", 0.7523, 0.5128, 0.8513], ["O", 0.4135, 0.1807, 0.7021]]}, "definitions": "The barrier for holes is the channel's valence edge less the insulator's, and that for electrons is the insulator's conduction edge less the channel's. By our own rule, the glass's valence edge passes over one filled level for every 20 anions, which in oxides usually puts it 0.2 to 0.7 eV under the highest, and with nitrogen can put it further. Its conduction edge passes over up to as many empty levels that are spread over fewer than ten atoms.", "notes_on_the_results": {"why_null": "Most of this design's stacks have no gap, so charge can cross their interfaces and pin the line-up. The mean barriers are left null, as are those of each stack with no gap."}, "run_times": ["r²SCAN and HSE06 on the channel's crystal in our DFT code (8 atoms): 279 s on 16 vCPUs (AMD EPYC).", "melt, quench and vibrations of the glass with PET-MAD, 6 runs (126 atoms): 2,555 to 2,864 s each on 4 vCPUs (AMD EPYC).", "r²SCAN relaxation of the glass in our DFT code, 6 runs (126 atoms): 350 to 715 s each on 16 vCPUs (AMD EPYC, Intel Xeon).", "levels of the glass in our DFT code, once with HSE06 and twice with dielectric-dependent PBE0, 6 runs (126 atoms): 288 to 702 s each on 16 vCPUs (AMD EPYC, Intel Xeon).", "melt and quench of the insulator on the channel with PET-MAD, 10 runs (276 atoms): 742 to 2,547 s each on 16 vCPUs (AMD EPYC, Intel Xeon).", "r²SCAN relaxation of the stack in our DFT code, 10 runs (276 atoms): 318 to 1,086 s each on 16 vCPUs (AMD EPYC, Intel Xeon)."]}